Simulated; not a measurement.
{"conductor": "NiSi2 (fluorite)", "space_group": "Fm-3m (225)", "shape": "a free-standing (111) film with both faces ending in Si that, as cut, lies 0.78 Å above the next layer, of Ni", "atoms_in_the_bare_cut's_repeat": "Ni7Si14", "nominal_thickness_nm_at_r²SCAN's_lattice": 2.18, "series": ["The (111) films of NiSi2 (fluorite) with both faces ending in Si that, as cut, lies 0.78 Å above the next layer, of Ni"], "about": "The ballistic conductance counts the channels that are open along the current, with the atoms at rest. It's the most that this perfect periodic structure could pass, with ideal contacts, and isn't a resistivity: a real line conducts far less once it's longer than a mean free path, and roughness can scatter its surface's states most.", "method": "Plane-wave PAW DFT in VASP, in r²SCAN, PBEsol and RPBE, at 450 eV, with the datasets Si and Ni, about 15 Å of vacuum and no dipole correction. The structure is r²SCAN's, and in PBEsol and RPBE it's scaled evenly to that method's own bulk volume, without being relaxed again. The self-consistent run, which gives the work function, has a Gaussian smearing of 0.06 eV, and k-points that span 60 Å or more. In its fixed potential we took the bands and their slopes at 721 k-points in r²SCAN, on a mesh that is 3 times as fine near the Fermi level. Our own script then continued each level linearly across its cell of that mesh, found the chemical potential at 300 K, and averaged the number of open channels over the electrons' energies. The bulk's values are calculated likewise, along the same direction. The nominal thickness is that of a layer that holds the conductor's atoms at the bulk's mean volume for an atom. The excess energy is at 0 K, over as much of the bulk crystal as its atoms make. 1 fΩ m² is 10⁻¹⁵ Ω m², and one quantum is 77.5 µS.", "structure_found_by": "It's a flat cut through the crystal. It keeps r²SCAN's bulk lattice along its plane, in the shortest repeat. PBEsol relaxed all its atoms, both as cut and from a shaken start with no symmetry. The shaken one ended no lower, to within 7 meV, so r²SCAN then relaxed the other. Longer repeats and other packings weren't searched, so it needn't be the lowest form, and a real film might reconstruct or break up. r²SCAN's relaxation has 0.1 eV of smearing, and k-points that span 40 Å or more. With those it also tried a start with parallel moments and one with mixed signs. No moment of 0.1 μB stayed that lowers the cell by 3 meV, so the final runs start with no spin.", "tests": "Our sums gave free electrons' exact conductance within 1% in one, two and three dimensions, but they can miscount at a node or a small gap, usually upwards, unless the mesh there is very fine. Several metals' bulk conductances are within about 1% of those that a second code, our DFT code, gave by another method, and CoSi's and CuAl2's within 3%. A finer mesh moved most tested bulks' by at most about 1%. In seven films, of Cu, Ru, Mo, NiAl, MoP, CoSi and NbAs, a cutoff of 600 eV, 5 Å more vacuum, denser k-points or a finer mesh for the bands moved r²SCAN's conductance by at most 1.1%, its excess energy by 0.4% and its work function by 0.03 eV (0.7%). ", "lab_check": "The conductance hasn't been checked against measurements. The work functions missed our check, on 24 clean faces of ten elements, in films of 1.5 nm or more, against Derry, Kern and Worth's recommended values (as arXiv:1902.07811 quotes them). On average r²SCAN's were 0.28 eV (5.9%) off, PBEsol's 0.20 eV (4.2%) and RPBE's 0.41 eV (8.7%), mostly too low, where our mark was 5%. Their changes between faces were 38 to 43% off, against a mark of 35%, though about 89% had the right sign.", "results": {"r²SCAN": {"ballistic_conductance_along": {"[10-1]": {"in_quanta_of_2e2_over_h_per_nm_of_width": 13.9, "per_area_of_the_cross_section_per_fOhm_m2": 0.495, "the_bulk's_per_fOhm_m2": 0.551, "over_the_bulk's": 0.897, "quanta_with_the_chemical_potential_shifted_by_eV": {"-0.2": 12.3, "-0.1": 12.9, "+0.1": 14.6, "+0.2": 14.7}, "conductivity_over_the_bulk's_if_all_states_had_one_lifetime": 0.723}, "[1-21]": {"in_quanta_of_2e2_over_h_per_nm_of_width": 13.9, "per_area_of_the_cross_section_per_fOhm_m2": 0.496, "the_bulk's_per_fOhm_m2": 0.572, "over_the_bulk's": 0.867, "quanta_with_the_chemical_potential_shifted_by_eV": {"-0.2": 12.5, "-0.1": 13.0, "+0.1": 14.6, "+0.2": 14.7}, "conductivity_over_the_bulk's_if_all_states_had_one_lifetime": 0.723}}, "density_of_states_at_the_chemical_potential_per_eV_and_atom_of_the_conductor": 0.295, "the_bulk's_density_of_states": 0.272, "work_function_eV": 4.61, "excess_energy_eV_per_atom": 0.086, "excess_energy_per_nominal_surface_J_m2": 1.15}, "PBEsol": {"lengths_scaled_by": 1.0016, "ballistic_conductance_along": {"[10-1]": {"in_quanta_of_2e2_over_h_per_nm_of_width": 15.2, "per_area_of_the_cross_section_per_fOhm_m2": 0.54, "the_bulk's_per_fOhm_m2": 0.584, "over_the_bulk's": 0.924, "quanta_with_the_chemical_potential_shifted_by_eV": {"-0.2": 12.7, "-0.1": 13.6, "+0.1": 15.4, "+0.2": 15.8}, "conductivity_over_the_bulk's_if_all_states_had_one_lifetime": 0.74}, "[1-21]": {"in_quanta_of_2e2_over_h_per_nm_of_width": 15.2, "per_area_of_the_cross_section_per_fOhm_m2": 0.542, "the_bulk's_per_fOhm_m2": 0.608, "over_the_bulk's": 0.891, "quanta_with_the_chemical_potential_shifted_by_eV": {"-0.2": 12.8, "-0.1": 13.6, "+0.1": 15.4, "+0.2": 15.8}, "conductivity_over_the_bulk's_if_all_states_had_one_lifetime": 0.74}}, "density_of_states_at_the_chemical_potential_per_eV_and_atom_of_the_conductor": 0.325, "the_bulk's_density_of_states": 0.29, "work_function_eV": 4.56, "excess_energy_eV_per_atom": 0.092, "excess_energy_per_nominal_surface_J_m2": 1.23}, "RPBE": {"lengths_scaled_by": 1.0172, "ballistic_conductance_along": {"[10-1]": {"in_quanta_of_2e2_over_h_per_nm_of_width": 15.6, "per_area_of_the_cross_section_per_fOhm_m2": 0.547, "the_bulk's_per_fOhm_m2": 0.595, "over_the_bulk's": 0.919, "quanta_with_the_chemical_potential_shifted_by_eV": {"-0.2": 13.0, "-0.1": 13.9, "+0.1": 15.6, "+0.2": 15.8}, "conductivity_over_the_bulk's_if_all_states_had_one_lifetime": 0.736}, "[1-21]": {"in_quanta_of_2e2_over_h_per_nm_of_width": 15.6, "per_area_of_the_cross_section_per_fOhm_m2": 0.546, "the_bulk's_per_fOhm_m2": 0.62, "over_the_bulk's": 0.88, "quanta_with_the_chemical_potential_shifted_by_eV": {"-0.2": 13.1, "-0.1": 14.0, "+0.1": 15.5, "+0.2": 15.7}, "conductivity_over_the_bulk's_if_all_states_had_one_lifetime": 0.736}}, "density_of_states_at_the_chemical_potential_per_eV_and_atom_of_the_conductor": 0.334, "the_bulk's_density_of_states": 0.3, "work_function_eV": 4.47, "excess_energy_eV_per_atom": 0.069, "excess_energy_per_nominal_surface_J_m2": 0.9}}, "agreement_on_the_conductance_per_area": {"[10-1]": {"range_across_methods_as_percent_of_their_mean": 10, "it_is": "below the bulk's in every method"}, "[1-21]": {"range_across_methods_as_percent_of_their_mean": 9, "it_is": "below the bulk's in every method"}}, "inside_the_film": {"about": "In r²SCAN. The shares of the conductance along [10-1] weigh each state by its projections on the atoms' spheres, which favour d orbitals.", "layers": 21, "spacings_of_the_top_layers_in_the_bulk_and_here_A": [[0.777, 0.709], [0.777, 0.688], [1.554, 1.592]], "percent_of_the_conductance_by_layer_from_the_top": [["Si", 4.4], ["Ni", 10.0], ["Si", 1.7], ["Si", 2.1], ["Ni", 8.2], ["Si", 2.5], ["Si", 2.3], ["Ni", 9.3], ["Si", 2.6], ["Si", 2.4], ["Ni", 9.0], ["Si", 2.4], ["Si", 2.6], ["Ni", 9.3], ["Si", 2.3], ["Si", 2.5], ["Ni", 8.2], ["Si", 2.1], ["Si", 1.7], ["Ni", 10.0], ["Si", 4.4]]}, "structure_in_r²SCAN": {"repeat_A": [[3.8064, 0.0, 0.0], [1.9032, 3.2965, 0.0]], "currents'_directions": {"[10-1]": [1.0, 0.0, 0.0], "[1-21]": [0.0, -1.0, 0.0]}, "atoms_A": [["Si", 3.806, 2.198, 7.634], ["Ni", 1.903, 1.099, 8.342], ["Si", 0.0, 0.0, 9.03], ["Si", 1.903, 1.099, 10.622], ["Ni", 0.0, 0.0, 11.399], ["Si", 3.806, 2.198, 12.168], ["Si", 0.0, 0.0, 13.724], ["Ni", 3.806, 2.198, 14.499], ["Si", 1.903, 1.099, 15.268], ["Si", 3.806, 2.198, 16.83], ["Ni", 1.903, 1.099, 17.6], ["Si", 0.0, 0.0, 18.37], ["Si", 1.903, 1.099, 19.932], ["Ni", 0.0, 0.0, 20.701], ["Si", 3.806, 2.198, 21.476], ["Si", 0.0, 0.0, 23.032], ["Ni", 3.806, 2.198, 23.801], ["Si", 1.903, 1.099, 24.578], ["Si", 3.806, 2.198, 26.17], ["Ni", 1.903, 1.099, 26.858], ["Si", 0.0, 0.0, 27.566]]}, "run_times": ["r²SCAN relaxation of a bulk crystal, in VASP, 2 runs (3 atoms): 15 to 37 s each on 16 vCPUs (Intel Xeon).", "r²SCAN bands of a bulk crystal, in VASP (3 atoms): 272 s on 32 vCPUs (AMD EPYC).", "PBEsol relaxation of a bulk crystal, in VASP, 2 runs (3 atoms): 10 to 131 s each on 16 vCPUs (AMD EPYC, Intel Xeon).", "PBEsol bands of a bulk crystal, in VASP (3 atoms): 109 s on 32 vCPUs (AMD EPYC).", "RPBE relaxation of a bulk crystal, in VASP, 2 runs (3 atoms): 12 to 18 s each on 16 vCPUs (AMD EPYC).", "RPBE bands of a bulk crystal, in VASP (3 atoms): 127 s on 32 vCPUs (AMD EPYC).", "PBEsol relaxation of a film, in VASP, 2 runs (21 atoms): 427 to 2,046 s each on 16 vCPUs (Intel Xeon).", "r²SCAN relaxation of a film, in VASP (21 atoms): 1,070 s on 16 vCPUs (Intel Xeon).", "r²SCAN single point of a film, in VASP, 2 runs (21 atoms): 1,241 to 1,640 s each on 16 vCPUs (Intel Xeon).", "r²SCAN bands of a film, in VASP (21 atoms): 9,263 s on 16 vCPUs (AMD EPYC).", "r²SCAN single point of a bulk crystal, in VASP (3 atoms): 130 s on 16 vCPUs (AMD EPYC).", "PBEsol bands of a film, in VASP (21 atoms): 4,405 s on 16 vCPUs (AMD EPYC).", "PBEsol single point of a bulk crystal, in VASP (3 atoms): 58 s on 16 vCPUs (AMD EPYC).", "RPBE bands of a film, in VASP (21 atoms): 4,005 s on 16 vCPUs (AMD EPYC).", "RPBE single point of a bulk crystal, in VASP (3 atoms): 33 s on 16 vCPUs (Intel Xeon)."]}